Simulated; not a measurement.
{"formula": "TiNb6Mo", "space_group": "Cmmm", "property": "relaxed structure and formation energy", "method": {"name": "r²SCAN", "program": "dft", "known_error": "On alloys and other crystals with few anions or none in our tests, it missed measured formation enthalpies by 0.05 eV per atom and volumes by 1.5% on average. Its competing phases and elements may have used any of our builds. Put on one zero, their energies agreed within 0.13 meV per atom in nine of ten, but about one magnetic run in fifty ended in another state."}, "notes": ["A learned potential took the relaxation's first steps, and DFT finished it. No distortion of lower symmetry was looked for, except any that an order of spins or orbitals brings, so the crystal may be unstable against one.", "The hull is built from a list of measured and predicted phases of these elements, in the same method. Most of those were relaxed by a learned potential and then loosely by DFT, which in a few left the potential's cell as it was.", "In our tests the cohesive energies of 22 transition metals missed by 0.4 eV per atom on average, and a compound carries its elements' errors in proportion.", "The states at the Fermi level are averaged over about 0.1 eV.", "A label such as Nb1 counts that element's sites, in the structure's order.", "The formation energy is relative to ω-Ti (lower in r²SCAN than its usual form), bcc Nb and bcc Mo.", "Our list of phases has no other structure of this formula, so none was compared."], "caution": "Some of these results are doubtful; see the notes after them.", "structure": {"cell": {"a": 6.588, "b": 9.237, "c": 4.615}, "sites": [["Ti", "2a", 0, 0, 0], ["Nb", "4e", 0.25, 0.25, 0], ["Nb", "4h", 0.2622, 0, 0.5], ["Nb", "4j", 0, 0.2423, 0.5], ["Mo", "2b", 0.5, 0, 0]], "relaxed_in": "r²SCAN", "before_relaxation": {"source": "a calculated one from the Alexandria database", "space_group": "Cmmm", "cell": {"a": 6.602, "b": 9.254, "c": 4.647}, "sites": [["Ti", "2a", 0, 0, 0], ["Nb", "4e", 0.25, 0.25, 0], ["Nb", "4h", 0.2626, 0, 0.5], ["Nb", "4j", 0, 0.2423, 0.5], ["Mo", "2b", 0.5, 0, 0]]}}, "values": {"formation_energy_eV_per_atom": -0.018, "energy_above_hull_meV_per_atom": 19, "cohesive_energy_eV_per_atom": 6.13, "band_gap_eV": 0.0, "states_at_fermi_level_per_eV_per_atom": 1.21, "unenhanced_sommerfeld_coefficient_mJ_per_K2_per_mol_of_atoms": 2.85, "density_g_per_cm3": 8.29, "volume_Å3_per_atom": 17.56, "magnetic_order": "antiferromagnetic", "kind_of_order_is_decided_in_this_method": false, "net_moment_μB_per_formula_unit": 0.0, "dimensions_of_bonding": 3, "is_polar": false, "nearest_neighbours_Å": {"Nb–Mo": 2.79, "Nb–Nb": 2.83, "Ti–Nb": 2.84}, "neighbours": {"Ti": "12 Nb (4 at 2.84, 4 at 2.88 and 4 at 3.21 Å) and 2 Mo at 3.29 Å", "Nb1": "10 Nb (4 at 2.84, 4 at 3.27 and 2 at 3.29 Å), 2 Ti at 2.84 Å and 2 Mo at 2.84 Å", "Nb2": "2 Mo at 2.79 Å, 10 Nb at 2.83 to 3.45 Å and 2 Ti at 2.88 Å", "Nb3": "10 Nb (8 at 2.83 to 2.85 and 2 at 3.30 Å), 2 Ti at 3.21 Å and 2 Mo at 3.32 Å", "Mo": "12 Nb (4 at 2.79, 4 at 2.84 and 4 at 3.32 Å) and 2 Ti at 3.29 Å"}, "lowest_mixture_of_other_formulas": [{"formula": "Nb", "share_of_atoms": 0.5}, {"formula": "Nb2Mo", "space_group": "I4/mmm", "share_of_atoms": 0.375, "formation_energy_eV_per_atom": -0.1, "structure_is_from": "Alexandria"}, {"formula": "Ti", "share_of_atoms": 0.125}], "energy_above_that_mixture_meV_per_atom": 19}, "notes_on_the_results": {"notes": ["The magnetic order is undecided, since the lowest states are too close to rank with confidence. DFT often gives a metal weak moments that the real one lacks, so this one's may not be real."]}, "run_times": {"relaxation_and_ground_state": ["The learned potential PET-MAD, first guess at the structure, which DFT may not use (8 atoms): 11 s on 4 vCPUs (AMD EPYC).", "r²SCAN single point, 14 runs (8 atoms): from 5 s (216 k-points, light settings) to 29 s (216 k-points, spin-polarised, light settings) on 4 vCPUs (AMD EPYC), summing to 2.8 min.", "r²SCAN single point, 6 runs (spin-polarised): from 11 s (16 atoms, 108 k-points, light settings) to 38 s (8 atoms, 720 k-points) on 16 vCPUs (Intel Xeon), summing to 2.5 min.", "r²SCAN relaxation, 4 runs: from 6 s (8 atoms, 256 k-points, 7 steps) to 69 s (16 atoms, 360 k-points, spin-polarised, 6 steps) on 16 vCPUs, summing to 96 s.", "r²SCAN single point with band energies (16 atoms, 360 k-points, bands at 140 k-points, spin-polarised): 74 s on 16 vCPUs (Intel Xeon).", "Together these used 97 vCPU-minutes."]}}